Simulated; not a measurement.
{"formula": "CoTeO4", "space_group": "P2/m", "property": "relaxed structure and formation energy", "method": {"name": "r²SCAN+U+rVV10 (U = 2.3 eV on Co)", "program": "our DFT code", "known_error": "On oxides and halides with a U in our tests, it missed measured formation enthalpies by 0.03 eV per atom and volumes by 2% on average. Its competing phases and elements may have used any of our builds. Put on one zero, their energies agreed within 0.13 meV per atom in nine of ten, but about one magnetic run in fifty ended in another state."}, "notes": ["A learned potential took the relaxation's first steps, and DFT finished it. No distortion of lower symmetry was looked for, except any that an order of spins or orbitals brings, so the crystal may be unstable against one.", "The values with spin–orbit coupling rest on a further run, with no atom moved and the spins started along c. All the others leave it out. In our tests on six compounds, our DFT code and VASP differed by 0.01 eV per atom on average in the coupling's effect on the formation energy.", "The hull is built from a list of measured and predicted phases of these elements, in the same method. Most of those were relaxed by a learned potential and then loosely by DFT, which in a few left the potential's cell as it was.", "The energies of the metals with a U, and of O₂, F₂ and Cl₂, each have a shift that is fitted to measured formation enthalpies.", "A label such as O1 counts that element's sites, in the structure's order.", "The formation energy is relative to Co's fitted energy, trigonal Te and O₂'s fitted energy.", "Its gap is called direct or indirect in the zone of the magnetic cell, which is twice as large as the crystal's primitive cell and folds its bands.", "In our tests on oxides, the gap in r²SCAN with a U missed measured ones by 0.5 eV on average, and was about as often too wide as too narrow.", "r²SCAN+U+rVV10 can choose the wrong magnetic order, or give one to a crystal that really has none."], "caution": "Some of these results are doubtful; see the notes after them.", "structure": {"cell": {"a": 4.703, "b": 3.059, "c": 5.464, "beta": 113.61}, "sites": [["Co", "1a", 0, 0, 0], ["Te", "1f", 0, 0.5, 0.5], ["O", "2m", 0.2501, 0, 0.7181], ["O", "2n", 0.197, 0.5, 0.2611]], "relaxed_in": "r²SCAN+U+rVV10 (U = 2.3 eV on Co)", "before_relaxation": {"source": "a calculated one from the Alexandria database", "space_group": "P2/m", "cell": {"a": 5.316, "b": 3.087, "c": 5.484, "beta": 110.53}, "sites": [["Co", "1a", 0, 0, 0], ["Te", "1f", 0, 0.5, 0.5], ["O", "2m", 0.2207, 0, 0.7105], ["O", "2n", 0.1767, 0.5, 0.2506]]}}, "values": {"formation_energy_eV_per_atom": -1.103, "energy_above_hull_meV_per_atom": 154, "band_gap_eV": 1.24, "gap_is_direct": true, "least_direct_gap_eV": 1.24, "density_g_per_cm3": 5.78, "volume_Å3_per_atom": 12.0, "magnetic_order": "antiferromagnetic", "kind_of_order_is_decided_in_this_method": true, "net_moment_μB_per_formula_unit": 0.0, "formation_energy_with_spin_orbit_eV_per_atom": -1.091, "band_gap_with_spin_orbit_eV": 1.24, "dimensions_of_bonding": 2, "is_polar": false, "nearest_neighbours_Å": {"Te–O": 1.88, "Co–O": 2.04}, "neighbours": {"Co": "6 O (4 at 2.04 and 2 at 2.28 Å)", "Te": "6 O (2 at 1.88 and 4 at 2.01 Å) [TeO₆ octahedron, angles 81 to 99°]", "O1": "2 Te at 2.01 Å (99° apart) and 1 Co at 2.28 Å", "O2": "1 Te at 1.88 Å and 2 Co at 2.04 Å"}, "shortest_distances_of_other_pairs_Å": {"Co–Co": 3.06}, "lowest_mixture_of_other_formulas": [{"formula": "Co3TeO6", "space_group": "C2/c", "share_of_atoms": 0.556, "formation_energy_eV_per_atom": -1.283, "structure_is_from": "the Materials Project"}, {"formula": "TeO3", "space_group": "R-3c", "share_of_atoms": 0.444, "formation_energy_eV_per_atom": -1.054, "structure_is_from": "the Materials Project"}], "energy_above_that_mixture_meV_per_atom": 79}, "measured": ["Measured on CoTeO4 (dirutile-type monoclinic, P21/c): band gap 2.42 eV (optical absorption spectroscopy)."], "notes_on_the_results": {"notes": ["Through its 6 O, Co shares edges with 2 Co and 4 Te. Through its 6 O, Te shares edges with 4 Co and 2 Te.", "The strongest bonds, judged by their lengths, form layers, and the shortest contact between those is O–O at 2.98 Å.", "The crystal lies 154 meV per atom above another structure of this formula, one from the Materials Project in space group P2_1/c. That structure has a formation energy of −1.257 eV per atom and 11.1 Å³ per atom, and is listed with 12 atoms in its primitive cell. On its own mesh of k-points, that structure's gap is 1.1 eV in r²SCAN+U+rVV10 (a full calculation may find another magnetic order, and a gap that differs by about 1 eV).", "Occupations of the d shells' natural orbitals, out of 1 for each spin, with U = 2.3 eV on Co: Co, majority 1.00 × 2, 0.99 × 3 and minority 0.98 × 2, 0.17, 0.09, 0.04.", "The electrons with a U may settle in several states, and this is the lowest that a search found in this cell."]}, "run_times": {"relaxation_and_ground_state": ["The learned potential PET-OMat, first guess at the structure, which DFT may not use (6 atoms): 9 s on 4 vCPUs (AMD EPYC).", "Our DFT code, r²SCAN+U+rVV10 single point, 19 runs: from 6 s (6 atoms, 120 k-points, light settings) to 16 s (6 atoms, 336 k-points, spin-polarised, light settings) on 4 vCPUs (AMD EPYC), summing to 3.0 min.", "Our DFT code, r²SCAN+U+rVV10 single point, 4 runs (spin-polarised, light settings): from 5 s (24 atoms, 32 k-points) to 8 s (12 atoms, 168 k-points) on 16 vCPUs (AMD EPYC), summing to 28 s.", "Our DFT code, r²SCAN+U+rVV10 search for the lowest filling of the orbitals, 2 runs (spin-polarised, light settings): 17 s (12 atoms, 18 k-points) and 23 s (6 atoms, 45 k-points) on 4 vCPUs (AMD EPYC).", "Our DFT code, r²SCAN+U+rVV10 relaxation, 5 runs (spin-polarised): from 10 s (6 atoms, 120 k-points, 2 steps) to 15 s (12 atoms, 288 k-points, 5 steps) on 16 vCPUs (AMD EPYC), summing to 62 s.", "Our DFT code, r²SCAN+U+rVV10 single point with band energies, 2 runs (12 atoms, 288 k-points, spin-polarised): 10 s (bands at 11 k-points) and 16 s (bands at 122 k-points) on 16 vCPUs (AMD EPYC).", "Our DFT code, r²SCAN+U+rVV10 single point with band energies (12 atoms, 48 k-points, bands at 12 k-points, spin-polarised): 13 s on 4 vCPUs (AMD EPYC).", "Our DFT code, r²SCAN+U+rVV10+SOC single point with band energies (12 atoms, 48 k-points, bands at 12 k-points): 13 s on 16 vCPUs (AMD EPYC).", "Together these used 50 vCPU-minutes."]}}